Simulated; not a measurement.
{"formula": "KVO(AsO4)", "space_group": "Pna2_1", "property": "effective masses", "method": {"name": "r²SCAN+U without spin–orbit coupling or phonons, as the bare bands' conductivity masses, averaged over each edge's carriers at 300 K", "program": "The DFT code and BoltzTraP2 26.3.1"}, "notes": ["A carrier's mass is the harmonic mean over directions.", "The distance to the next band is the least at one k-point, among the states within 0.1 eV of the edge.", "A density-of-states mass is that of one band with both spins which would hold as many carriers.", "The moments are held in their order, which a real crystal may have lost at 300 K. Another order, even of nearly the same energy, can halve or double a heavy mass.", "Values are capped at 50 mₑ. A heavier mass is only rough, and the interpolation's noise can make it far too light.", "These masses can depend strongly on the U, and with the same U two codes differed by a quarter in one of our tests. Real carriers in such a crystal may hop as small polarons, which are left out.", "The remaining notes are on the crystal's structure and ground state.", "r²SCAN+U can choose the wrong magnetic order, or give one to a crystal that really has none.", "A U can give moments to a compound with one d electron that really has none, as it does the metal SrVO₃, and VO₂, whose ions really pair."], "caution": "Some of these results are doubtful; see the notes after them.", "values": {"electron_mass_mₑ": 5.3, "electron_masses_by_direction_mₑ": {"along c": 2.5, "along b": 6.9, "along a": "over 50"}, "electron_density_of_states_mass_mₑ": 5.0, "effective_density_of_conduction_states_at_300_K_per_cm3": 2.8e+20, "conduction_bottom_at": "Γ", "distance_to_the_next_conduction_band_of_its_spin_eV": 0.0, "distance_to_the_conduction_bottom_of_the_other_spin_eV": 0.8, "hole_mass_mₑ": 17, "hole_masses_by_direction_mₑ": {"along c": 12, "along a": 18, "along b": 29}, "hole_density_of_states_mass_mₑ": 6.1, "effective_density_of_valence_states_at_300_K_per_cm3": 3.8e+20, "valence_top_at": "Γ", "distance_to_the_next_valence_band_of_its_spin_eV": 0.0, "distance_to_the_valence_top_of_the_other_spin_eV": 1.53}, "structure": {"cell": {"a": 13.059, "b": 6.542, "c": 10.69}, "sites": [["K", "4a", 0.1058, 0.2054, 0], ["K", "4a", 0.1248, 0.774, 0.2558], ["V", "4a", 0.1249, 0.4975, 0.5678], ["V", "4a", 0.2484, 0.7727, 0.8165], ["As", "4a", 0.0017, 0.3242, 0.3065], ["As", "4a", 0.1817, 0.0003, 0.5523], ["O", "4a", 0.0059, 0.5273, 0.677], ["O", "4a", 0.0155, 0.4858, 0.4269], ["O", "4a", 0.0995, 0.8346, 0.8202], ["O", "4a", 0.1059, 0.2007, 0.5874], ["O", "4a", 0.1066, 0.7987, 0.5183], ["O", "4a", 0.107, 0.1757, 0.2874], ["O", "4a", 0.2139, 0.5505, 0.6752], ["O", "4a", 0.2217, 0.4447, 0.4276], ["O", "4a", 0.2358, 0.4514, 0.1709], ["O", "4a", 0.2368, 0.5361, 0.93]], "relaxed_in": "r²SCAN+U (U = 1 eV on V)", "starting_structure": "a measured one from the Crystallography Open Database"}, "ground_state": {"method": "r²SCAN+U", "program": "dft", "energy_above_hull_meV_per_atom": 0, "magnetic_order": "ferromagnetic", "kind_of_order_is_decided_in_this_method": false}, "notes_on_the_results": {"notes": ["Electrons, whose edge lies at Γ: 2.52 mₑ along c, 6.89 along b and 52 along a, with a harmonic mean of 5.34. Their density-of-states mass, that of one band with both spins which would hold as many carriers as all their valleys do, is 4.98 mₑ. At the edge's own wavevector, the next band of its spin lies 0.06 eV higher. Among the states within 0.1 eV of the edge, that vertical distance falls to zero. The other spin's edge lies about 0.80 eV higher.", "The gap of these bands, 1.36 eV, is well under HSE06's, 2.93, but HSE06 can overstate the gaps of such compounds, so either may be the nearer.", "The remaining notes are on the crystal's structure and ground state.", "The magnetic order is undecided, since the lowest states are too close to rank with confidence.", "The gap depends on the order: in r²SCAN+U and on the same k-points, another state, with opposed spins and no net moment, has a gap that is 0.08 eV wider."], "on_the_method": {"known_error": "We have no test on magnets or on bands as narrow as its electrons' and holes', whose masses depend strongly on the functional and the U, and whose real carriers often hop as small polarons."}}, "run_times": {"this_property": ["r²SCAN+U single point with band energies, 9 runs (64 atoms, 54 k-points, spin-polarised): from 2.2 min (bands at 18 k-points) to 15 min (bands at 160 k-points) on 16 vCPUs (Intel Xeon), summing to 84 min.", "BoltzTraP2, band interpolation and Boltzmann transport (64 atoms, 16 bands, 406 irreducible k-points): 8 s on 4 vCPUs (Intel Xeon).", "Together these used 23 vCPU-hours."]}}